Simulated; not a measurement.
{"material": "amorphous SiO₂/largely crystalline HfO₂ with an oxide layer of 75% B and 25% Zr", "family": "dipole layers between amorphous silica and largely crystalline hafnia", "design": {"dopant": "B", "codopant": "Zr", "share": 25}, "added_cations_1e14_per_cm2": {"B": 5.44, "Zr": 1.81}, "method": "Learned potentials made this structure. NEP89 quenched the two films, and PET-MAD relaxed them, and then, with every mass set to 25 u, melted the middle of the stack at 5000 K, held it at 3200 K for 4.5 ps, cooled it to 1400 K in 9 ps and then to 100 K, and relaxed it. r²SCAN at 500 eV (PAW, Γ point, dipole correction) then relaxed it for up to 12 steps, towards 0.12 eV/Å. Atoms tagged 0 stayed where the potentials put them, and those tagged 2 moved as one body. The undoped stacks' and crystalline oxides' values were calculated beforehand in the DFT code, with the same PAW files. A threshold shift is the vacuum step of a blank, which is the same stack with a layer of HfO₂, less this stack's.", "check_against_measurements": "This method missed its check: for six elements, differences between mean shifts were 0.32 V off, where 0.25 was allowed and predicting no change gives 0.44. That supports a large change's direction, and not its size. The other quantities are unchecked. No measured shift was compared for B. No measured shift was compared for Zr.", "limits": "There is no silicon channel, gate metal or fixed charge, and the layer was put at the interface by hand. The potentials have no explicit long-range electrostatics. PET-MAD's energies favour large dipoles more than r²SCAN's do, so it probably exaggerates differences between layers. The slab's free faces can set its gap. The melt's height is fixed by an assumed volume for each oxide, which the added thickness mostly repeats.", "note": "This is one small glass. Its step scatters from glass to glass by 0.6 to 1.2 V, depending on the layer, so only the mean of many is a prediction. A state's shares are as the DFT code divides it among the atoms, and another division would give other shares.", "zero_of_the_shifts": "The blank only adds HfO₂ to HfO₂, which should shift nothing, yet its vacuum step lies 0.26 ± 0.05 V from that of the stack with no layer, for an unknown cause. So the zero of these shifts is unsure by about that much, and those from the blank were mostly more negative than the measured ones. This layer's mean shift is negative from the blank and positive from the stack with no layer, so the calculation doesn't show which way it moves a threshold.", "threshold_shift_of_all_cells_V": {"mean": -0.006, "standard_error": 0.083, "cells": 126, "mean_from_the_stack_with_no_layer": 0.252}, "r2SCAN": {"vacuum_step_hafnia_less_silica_eV": -1.05, "slab_gap_eV": 4.173, "highest_filled_state_shares": {"O": 0.95, "Si": 0.0, "Hf": 0.05, "B": 0.0, "Zr": 0.0}, "lowest_empty_state_shares": {"O": 0.28, "Si": 0.01, "Hf": 0.04, "B": 0.03, "Zr": 0.64}, "threshold_shift_V": -0.577, "largest_force_left_eV_per_angstrom": 0.119, "dopants": {"B": {"effective_coordination_number": 3.08, "oxygen_bond_angstrom": 1.389, "share_of_its_oxygens_on_Si": 0.31, "share_of_its_oxygens_on_Hf": 0.5}, "Zr": {"effective_coordination_number": 4.44, "oxygen_bond_angstrom": 2.031, "share_of_its_oxygens_on_Si": 0.56, "share_of_its_oxygens_on_Hf": 0.33}}, "Si_O_Si_bridges": 42, "oxygens_on_one_Si": 12, "O_O_bonds": 0}, "structure_from_the_learned_potentials": {"cell_angstrom": [10.5, 10.5, 29.0], "elements": "O O O Si O Si Si Si O O O O O O Si O Si Si O O O O O O Si O Si O O Si Si Si O Si O O O Si Si O O O O O O O O Si O O O Si O Si O O O O O O Si O Si O Si O Si O Si O Si O O O O O O O Hf O O O O O O Hf Hf Hf O Hf O Hf O O Hf O O O O O O O O O O Hf O O Hf O O O O Hf O Hf Hf O O O O Hf O Hf O O Hf O O O Hf Hf O O Hf Hf Hf Hf O Hf Hf O O Hf B B O B O B B O O O O O O Zr O B O O O O Zr", "tags": "101000111111111001111000110001010101111100111011101011100000001001110000112112112122122211111222121211211222112211112222212112211111212222212221111111111111111111111", "positions_angstrom": [[5.614, 7.553, 11.636], [4.009, 0.845, 5.981], [1.92, 2.592, 12.278], [4.506, 9.771, 6.096], [3.148, 3.468, 6.449], [2.521, 4.906, 7.045], [3.804, 5.104, 9.928], [9.404, 2.913, 9.495], [6.67, 3.799, 12.398], [9.838, 6.687, 12.71], [2.278, 10.246, 14.231], [7.895, 4.563, 19.411], [3.144, 6.291, 10.79], [8.145, 8.567, 12.644], [5.285, 2.997, 12.354], [4.399, 2.02, 8.341], [7.486, 9.611, 6.288], [3.91, 2.162, 9.914], [5.214, 1.969, 13.631], [2.702, 1.135, 10.287], [5.601, 9.96, 12.685], [7.993, 0.663, 6.146], [10.472, 0.589, 6.531], [8.596, 8.468, 5.873], [5.16, 9.106, 11.426], [7.774, 6.56, 10.816], [9.773, 7.464, 6.429], [3.448, 8.718, 5.385], [9.188, 4.302, 8.559], [1.377, 1.612, 11.123], [3.411, 1.947, 7.044], [8.826, 7.516, 11.647], [0.634, 7.739, 5.54], [0.81, 0.301, 13.706], [2.069, 1.305, 7.702], [0.788, 0.394, 12.056], [3.57, 8.984, 11.148], [8.504, 9.11, 14.157], [0.918, 6.623, 13.19], [8.61, 3.284, 10.849], [2.666, 6.396, 6.337], [0.243, 10.16, 8.926], [9.642, 8.329, 10.536], [3.286, 3.621, 10.239], [0.342, 2.362, 10.087], [9.349, 5.873, 6.356], [5.827, 9.754, 10.082], [2.535, 7.768, 11.007], [1.569, 8.014, 9.755], [8.902, 1.745, 8.425], [5.126, 2.102, 11.001], [9.834, 4.478, 7.07], [5.422, 5.222, 10.209], [8.214, 3.34, 12.423], [8.44, 1.914, 13.149], [1.863, 9.152, 7.225], [10.144, 7.732, 8.006], [6.03, 9.548, 5.515], [9.42, 3.087, 6.265], [0.948, 4.583, 7.219], [9.185, 1.55, 6.824], [3.348, 5.159, 8.402], [6.175, 6.646, 10.416], [7.209, 9.273, 7.85], [2.166, 7.961, 6.111], [0.661, 1.798, 14.428], [0.131, 8.57, 9.299], [9.596, 4.039, 16.016], [1.078, 0.036, 7.586], [4.611, 9.432, 7.694], [5.838, 8.989, 8.648], [5.655, 7.423, 9.037], [10.353, 2.366, 17.986], [3.208, 0.377, 16.37], [1.311, 4.27, 23.563], [5.825, 4.43, 17.014], [7.862, 7.543, 19.616], [3.75, 0.761, 23.613], [9.295, 2.35, 14.898], [0.138, 4.165, 19.782], [1.346, 2.523, 21.606], [7.165, 5.618, 15.489], [1.31, 0.77, 23.559], [6.563, 7.764, 23.564], [0.08, 0.72, 19.946], [5.188, 4.264, 22.09], [10.44, 4.267, 22.087], [7.856, 6.013, 23.187], [2.632, 3.049, 18.208], [6.581, 2.512, 19.506], [7.596, 2.868, 17.655], [3.696, 4.22, 17.164], [6.218, 6.686, 17.445], [3.753, 4.263, 23.613], [5.187, 0.762, 22.09], [9.001, 0.766, 23.615], [2.986, 8.98, 18.583], [1.348, 9.515, 21.605], [8.819, 7.84, 15.117], [9.004, 4.265, 23.613], [5.388, 9.537, 17.888], [0.13, 9.542, 17.892], [9.319, 2.518, 21.797], [8.854, 0.955, 16.14], [2.568, 0.804, 19.483], [7.854, 9.513, 23.189], [9.324, 9.518, 21.799], [4.071, 2.513, 21.8], [6.726, 9.449, 19.423], [9.495, 6.124, 17.341], [6.598, 6.015, 21.604], [9.322, 6.015, 21.794], [0.165, 7.906, 19.903], [9.386, 4.188, 18.147], [5.318, 7.752, 19.841], [9.398, 7.852, 18.355], [7.853, 2.515, 23.19], [4.073, 9.512, 21.797], [6.599, 9.509, 21.606], [6.562, 4.267, 23.56], [1.312, 7.764, 23.557], [4.049, 0.557, 18.168], [1.349, 6.012, 21.601], [9.26, 0.593, 18.0], [2.462, 5.103, 15.695], [4.073, 6.013, 21.797], [10.437, 0.768, 22.09], [5.364, 0.776, 19.916], [5.294, 2.301, 17.785], [5.427, 4.215, 19.978], [1.353, 9.573, 19.523], [1.233, 2.45, 19.482], [9.004, 7.763, 23.61], [7.829, 0.849, 19.451], [10.44, 7.764, 22.085], [5.191, 7.762, 22.09], [2.604, 6.012, 23.186], [2.603, 2.514, 23.188], [3.753, 7.762, 23.614], [6.442, 5.977, 19.539], [2.604, 9.511, 23.188], [6.596, 2.513, 21.607], [6.56, 0.764, 23.56], [4.229, 7.713, 17.765], [5.779, 9.898, 14.041], [5.202, 2.519, 14.883], [1.456, 5.142, 13.005], [6.366, 2.96, 16.933], [6.372, 2.523, 15.593], [6.431, 5.63, 16.601], [3.355, 10.34, 15.123], [9.94, 9.956, 14.071], [4.655, 9.9, 14.844], [4.024, 3.087, 15.34], [3.797, 5.853, 18.247], [4.152, 4.101, 12.735], [7.054, 9.792, 14.577], [2.529, 3.674, 13.732], [1.004, 6.819, 14.843], [2.196, 6.474, 15.588], [8.111, 9.35, 17.938], [3.023, 7.393, 16.122], [8.961, 4.31, 13.541], [1.718, 7.758, 12.412], [9.069, 5.82, 15.065]]}, "structure_after_r2SCAN": {"cell_angstrom": [10.5, 10.5, 29.0], "elements": "O O O Si O Si Si Si O O O O O O Si O Si Si O O O O O O Si O Si O O Si Si Si O Si O O O Si Si O O O O O O O O Si O O O Si O Si O O O O O O Si O Si O Si O Si O Si O Si O O O O O O O Hf O O O O O O Hf Hf Hf O Hf O Hf O O Hf O O O O O O O O O O Hf O O Hf O O O O Hf O Hf Hf O O O O Hf O Hf O O Hf O O O Hf Hf O O Hf Hf Hf Hf O Hf Hf O O Hf B B O B O B B O O O O O O Zr O B O O O O Zr", "tags": "101000111111111001111000110001010101111100111011101011100000001001110000112112112122122211111222121211211222112211112222212112211111212222212221111111111111111111111", "positions_angstrom": [[5.452, 7.504, 11.609], [4.009, 0.845, 5.981], [1.869, 2.347, 12.295], [4.506, 9.771, 6.096], [3.148, 3.468, 6.449], [2.521, 4.906, 7.045], [3.669, 5.046, 9.952], [9.34, 2.92, 9.493], [6.462, 3.774, 12.367], [9.643, 6.651, 12.489], [1.966, 10.08, 14.019], [7.052, 4.374, 19.242], [2.971, 6.212, 10.799], [7.864, 8.454, 12.603], [5.068, 2.999, 12.298], [4.399, 2.02, 8.341], [7.486, 9.611, 6.288], [3.781, 2.119, 9.873], [4.858, 1.927, 13.516], [2.59, 1.057, 10.227], [5.322, 9.926, 12.655], [7.993, 0.663, 6.146], [10.472, 0.589, 6.531], [8.596, 8.468, 5.873], [4.977, 9.048, 11.388], [7.625, 6.488, 10.752], [9.773, 7.464, 6.429], [3.448, 8.718, 5.385], [9.188, 4.302, 8.559], [1.253, 1.503, 11.069], [3.411, 1.947, 7.044], [8.616, 7.519, 11.543], [0.634, 7.739, 5.54], [0.496, 0.174, 13.57], [2.069, 1.305, 7.702], [0.518, 0.304, 11.917], [3.387, 8.894, 11.131], [8.186, 9.002, 14.117], [0.628, 6.435, 13.099], [8.446, 3.254, 10.79], [2.666, 6.396, 6.337], [0.243, 10.16, 8.926], [9.332, 8.445, 10.437], [3.096, 3.561, 10.184], [0.27, 2.4, 10.114], [9.349, 5.873, 6.356], [5.702, 9.73, 10.089], [2.356, 7.669, 11.096], [1.315, 7.932, 9.915], [8.902, 1.745, 8.425], [4.985, 2.098, 10.952], [9.834, 4.478, 7.07], [5.278, 5.18, 10.221], [8.0, 3.303, 12.346], [8.166, 1.862, 13.058], [1.863, 9.152, 7.225], [10.144, 7.732, 8.006], [6.03, 9.548, 5.515], [9.42, 3.087, 6.265], [0.948, 4.583, 7.219], [9.185, 1.55, 6.824], [3.348, 5.159, 8.402], [6.037, 6.598, 10.402], [7.209, 9.273, 7.85], [2.166, 7.961, 6.111], [0.332, 1.637, 14.334], [-0.014, 8.594, 9.326], [9.017, 3.893, 15.949], [1.078, 0.036, 7.586], [4.611, 9.432, 7.694], [5.838, 8.989, 8.648], [5.655, 7.423, 9.037], [9.713, 2.22, 17.794], [2.691, 0.308, 16.162], [0.41, 4.089, 23.357], [5.454, 4.316, 16.935], [7.005, 7.403, 19.366], [2.849, 0.58, 23.407], [8.986, 2.194, 14.827], [-0.639, 3.97, 19.639], [0.445, 2.342, 21.4], [6.649, 5.528, 15.26], [0.409, 0.589, 23.353], [5.662, 7.583, 23.358], [-0.742, 0.565, 19.737], [4.287, 4.083, 21.884], [9.539, 4.085, 21.881], [6.955, 5.832, 22.981], [2.094, 2.778, 18.119], [5.869, 2.359, 19.372], [7.078, 2.556, 17.583], [3.295, 3.951, 17.178], [5.599, 6.631, 17.157], [2.852, 4.082, 23.408], [4.286, 0.581, 21.884], [8.1, 0.585, 23.409], [2.167, 8.796, 18.356], [0.447, 9.333, 21.399], [8.48, 7.75, 15.12], [8.103, 4.084, 23.407], [4.611, 9.427, 17.741], [-0.682, 9.41, 17.698], [8.418, 2.336, 21.591], [8.39, 0.765, 15.928], [1.735, 0.575, 19.327], [6.953, 9.332, 22.983], [8.423, 9.337, 21.594], [3.17, 2.332, 21.594], [5.954, 9.29, 19.258], [8.761, 5.946, 17.232], [5.697, 5.834, 21.398], [8.421, 5.834, 21.588], [-0.73, 7.75, 19.679], [8.654, 4.031, 18.044], [4.491, 7.603, 19.642], [8.54, 7.744, 18.102], [6.952, 2.334, 22.984], [3.172, 9.331, 21.591], [5.698, 9.328, 21.4], [5.662, 4.086, 23.354], [0.411, 7.582, 23.351], [3.265, 0.458, 18.049], [0.448, 5.83, 21.395], [8.474, 0.495, 17.859], [2.014, 4.827, 15.685], [3.172, 5.831, 21.591], [9.536, 0.587, 21.884], [4.526, 0.667, 19.726], [4.708, 2.217, 17.585], [4.561, 3.978, 19.764], [0.519, 9.372, 19.311], [0.52, 2.264, 19.297], [8.103, 7.582, 23.404], [7.03, 0.657, 19.377], [9.539, 7.583, 21.879], [4.29, 7.581, 21.884], [1.703, 5.831, 22.98], [1.702, 2.333, 22.982], [2.852, 7.581, 23.408], [5.526, 5.766, 19.278], [1.703, 9.33, 22.982], [5.695, 2.332, 21.401], [5.659, 0.582, 23.354], [3.559, 7.627, 17.626], [5.455, 9.8, 14.006], [4.834, 2.419, 14.779], [1.186, 4.974, 12.832], [5.897, 2.81, 16.816], [5.991, 2.41, 15.486], [5.917, 5.557, 16.381], [2.978, 10.243, 14.953], [9.638, 9.816, 13.946], [4.308, 9.834, 14.786], [3.667, 2.978, 15.264], [3.425, 5.675, 18.154], [3.948, 4.122, 12.668], [6.715, 9.636, 14.544], [2.321, 3.596, 13.642], [0.492, 6.452, 14.764], [1.678, 6.166, 15.529], [7.3, 9.291, 17.738], [2.44, 7.157, 16.0], [8.744, 4.291, 13.434], [1.604, 7.579, 12.54], [8.605, 5.691, 15.008]]}, "run_times": ["melt and quench of 2 cells with the learned potential PET-MAD, 64 runs (165 atoms): 2,003 to 8,393 s each on 4 vCPUs (AMD EPYC, Intel Xeon).", "r²SCAN relaxation, 128 runs (165 atoms): 113 to 844 s each on 16 vCPUs (AMD EPYC, Intel Xeon).", "HSE06 single point, 4 runs (165 atoms): 447 to 680 s each on 16 vCPUs (AMD EPYC, Intel Xeon)."]}